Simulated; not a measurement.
{"formula": "CaZr2IrO8", "space_group": "Cmmm", "property": "altermagnetism and spin splitting", "method": {"name": "r²SCAN", "program": "dft", "known_error": "Its classing of a given order agreed with a second analysis for all 137 antiferromagnets in our tests, so it is as sure as the calculated order and structure."}, "notes": ["The values leave out spin–orbit coupling.", "The remaining notes are on the crystal's structure and ground state.", "The magnetic orders were compared without spin–orbit coupling, which is strong on Ir, and can change which is lowest.", "r²SCAN can choose the wrong magnetic order, or give one to a crystal that really has none."], "caution": "The crystal's structure or ground state is in some doubt; see the notes after the results.", "values": {"is_altermagnet": false, "largest_spin_moment_within_a_sphere_μB": 1.04}, "structure": {"cell": {"a": 6.794, "b": 6.878, "c": 6.548}, "sites": [["Ca", "2a", 0, 0, 0], ["Zr", "4l", 0, 0.5, 0.2457], ["Ir", "2d", 0, 0, 0.5], ["O", "4i", 0, 0.3191, 0], ["O", "4j", 0, 0.2862, 0.5], ["O", "8o", 0.1967, 0, 0.2919]], "relaxed_in": "r²SCAN", "starting_structure": "a calculated one from the Alexandria database"}, "ground_state": {"method": "r²SCAN", "program": "dft", "energy_above_hull_meV_per_atom": 94, "magnetic_order": "antiferromagnetic"}, "notes_on_the_results": {"notes": ["In the calculated order, spins are opposed in all of the Ir–Ir pairs at 4.83 Å and in all at 6.55 Å. The real crystal's pattern can be another.", "It isn't an altermagnet, since a translation takes one spin's atoms to the other's, which makes the two spins' bands the same at every k-point. None of the orders that were searched is one.", "The remaining notes are on the crystal's structure and ground state.", "Without a U, the gap in r²SCAN of a compound with moments on an open d shell can be several times too narrow."]}}